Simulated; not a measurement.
{"material": "amorphous SiO₂/largely crystalline HfO₂ with an oxide layer of 50% Ga and 50% Sc", "family": "dipole layers between amorphous silica and largely crystalline hafnia", "design": {"dopant": "Ga", "codopant": "Sc", "share": 50}, "added_cations_1e14_per_cm2": {"Ga": 3.63, "Sc": 3.63}, "method": "Learned potentials made this structure. NEP89 quenched the two films, and PET-MAD relaxed them, and then, with every mass set to 25 u, melted the middle of the stack at 5000 K, held it at 3200 K for 4.5 ps, cooled it to 1400 K in 9 ps and then to 100 K, and relaxed it. r²SCAN at 500 eV (PAW, Γ point, dipole correction) then relaxed it for up to 12 steps, towards 0.12 eV/Å. Atoms tagged 0 stayed where the potentials put them, and those tagged 2 moved as one body. The undoped stacks' and crystalline oxides' values were calculated beforehand in the DFT code, with the same PAW files. A threshold shift is the vacuum step of a blank, which is the same stack with a layer of HfO₂, less this stack's.", "check_against_measurements": "This method missed its check: for six elements, differences between mean shifts were 0.32 V off, where 0.25 was allowed and predicting no change gives 0.44. That supports a large change's direction, and not its size. The other quantities are unchecked. No measured shift was compared for Ga. Measured with Sc alone, in other stacks: −0.05 V for a whole film of its oxide, with fixed charge taken out (Adachi et al., ECS Transactions 11(4), 157, 2007).", "limits": "There is no silicon channel, gate metal or fixed charge, and the layer was put at the interface by hand. The potentials have no explicit long-range electrostatics. PET-MAD's energies favour large dipoles more than r²SCAN's do, so it probably exaggerates differences between layers. The slab's free faces can set its gap. The melt's height is fixed by an assumed volume for each oxide, which the added thickness mostly repeats.", "note": "This is one small glass. Its step scatters from glass to glass by 0.6 to 1.2 V, depending on the layer, so only the mean of many is a prediction. A state's shares are as the DFT code divides it among the atoms, and another division would give other shares.", "zero_of_the_shifts": "The blank only adds HfO₂ to HfO₂, which should shift nothing, yet its vacuum step lies 0.26 ± 0.05 V from that of the stack with no layer, for an unknown cause. So the zero of these shifts is unsure by about that much, and those from the blank were mostly more negative than the measured ones. This layer's mean shift is negative from the blank and positive from the stack with no layer, so the calculation doesn't show which way it moves a threshold.", "threshold_shift_of_all_cells_V": {"mean": -0.052, "standard_error": 0.061, "cells": 126, "mean_from_the_stack_with_no_layer": 0.207}, "r2SCAN": {"vacuum_step_hafnia_less_silica_eV": -1.206, "slab_gap_eV": 3.901, "highest_filled_state_shares": {"O": 0.95, "Si": 0.0, "Hf": 0.05, "Sc": 0.0, "Ga": 0.0}, "lowest_empty_state_shares": {"O": 0.5, "Si": 0.02, "Hf": 0.08, "Sc": 0.11, "Ga": 0.29}, "threshold_shift_V": -0.49, "largest_force_left_eV_per_angstrom": 0.063, "dopants": {"Ga": {"effective_coordination_number": 4.28, "oxygen_bond_angstrom": 1.898, "share_of_its_oxygens_on_Si": 0.2, "share_of_its_oxygens_on_Hf": 0.73}, "Sc": {"effective_coordination_number": 4.88, "oxygen_bond_angstrom": 2.072, "share_of_its_oxygens_on_Si": 0.06, "share_of_its_oxygens_on_Hf": 0.88}}, "Si_O_Si_bridges": 43, "oxygens_on_one_Si": 10, "O_O_bonds": 0}, "structure_from_the_learned_potentials": {"cell_angstrom": [10.5, 10.5, 29.0], "elements": "O O O O O Si Si O O O O O O O Si O O Si O O O Si Si Si Si O O Si O O O Si O Si O O O O O O O Si O O O Si O Si O O Si Si O O Si O Si O O Si Si O O O Si O Si O O Si O Si O O O O Hf Hf O Hf Hf O O O O O O O O Hf O O Hf Hf O Hf O Hf Hf O O O Hf O Hf Hf O Hf O Hf O O O O Hf O Hf Hf O Hf O Hf O Hf O O O O O O O O O O O O O O O Hf Hf Hf O O Sc O O O Ga O O O O O Sc Ga Sc Ga O Ga O O O Sc", "tags": "00010000110000011110000101110100111110010010011010111110110100111001111021121221221111122221212221111121122211212212122211121112221211222121211211111111111111111111", "positions_angstrom": [[8.595, 2.858, 5.401], [7.49, 2.323, 7.712], [4.572, 2.184, 7.996], [6.053, 2.498, 13.463], [8.938, 7.068, 8.653], [7.246, 3.088, 6.303], [4.482, 1.883, 6.407], [7.182, 4.684, 6.585], [8.636, 8.176, 12.674], [5.423, 10.424, 9.122], [0.291, 10.341, 8.066], [3.583, 8.041, 5.95], [9.866, 8.601, 6.36], [5.073, 6.066, 6.514], [10.054, 2.414, 6.004], [10.34, 4.755, 11.748], [2.32, 5.614, 12.215], [4.744, 1.41, 9.424], [5.383, 2.159, 10.717], [5.875, 2.416, 5.723], [7.478, 7.368, 6.551], [3.532, 6.531, 6.554], [8.811, 2.454, 8.634], [3.739, 5.051, 11.613], [6.568, 6.095, 7.088], [8.947, 3.788, 9.52], [3.326, 0.684, 9.936], [2.39, 1.252, 15.854], [2.935, 6.519, 8.074], [3.485, 4.795, 10.031], [10.207, 0.818, 5.666], [3.209, 9.513, 6.537], [4.072, 3.627, 12.337], [9.962, 8.686, 11.91], [0.265, 9.825, 12.756], [10.41, 3.702, 15.38], [8.991, 1.146, 9.557], [2.65, 5.409, 5.74], [6.499, 6.269, 8.709], [4.361, 0.673, 12.714], [4.184, 0.282, 6.162], [2.167, 3.931, 6.281], [1.097, 5.852, 9.824], [8.343, 9.506, 8.179], [10.048, 2.59, 7.614], [7.655, 6.784, 9.707], [5.651, 10.408, 14.828], [9.527, 10.202, 9.076], [8.143, 5.789, 10.873], [0.786, 3.398, 5.578], [4.939, 2.196, 12.314], [0.706, 9.963, 14.293], [9.783, 9.309, 10.412], [4.118, 8.503, 10.507], [0.912, 5.923, 11.436], [2.064, 4.099, 7.915], [3.956, 9.731, 9.456], [3.664, 8.792, 14.324], [1.741, 9.798, 5.942], [8.927, 4.363, 11.024], [8.673, 8.107, 7.384], [3.147, 9.31, 8.14], [0.459, 7.398, 11.825], [3.407, 5.322, 15.333], [5.328, 7.812, 11.356], [3.262, 2.797, 5.876], [2.335, 5.307, 8.986], [6.748, 7.852, 10.566], [5.618, 8.684, 12.727], [4.742, 9.817, 13.647], [9.926, 10.481, 15.197], [0.245, 10.005, 6.476], [3.938, 2.904, 23.532], [7.659, 2.831, 19.924], [5.114, 8.26, 17.898], [1.497, 2.903, 23.592], [8.934, 1.249, 19.484], [2.646, 4.652, 23.167], [9.146, 8.152, 21.578], [1.442, 0.334, 18.499], [0.058, 6.402, 22.068], [9.187, 9.907, 23.528], [7.374, 5.079, 18.625], [10.315, 2.845, 19.88], [7.744, 8.015, 17.969], [10.366, 10.107, 19.982], [5.053, 6.357, 19.786], [9.186, 2.907, 23.53], [6.745, 2.904, 23.585], [2.645, 1.152, 23.166], [6.426, 1.155, 21.767], [2.144, 4.586, 18.004], [7.892, 4.654, 23.159], [3.664, 4.792, 19.447], [1.497, 9.901, 23.591], [0.06, 2.904, 22.062], [9.149, 1.16, 21.574], [2.638, 7.427, 15.458], [6.401, 3.138, 18.327], [6.117, 6.163, 15.9], [2.283, 9.394, 19.442], [6.078, 3.067, 16.154], [2.646, 8.151, 23.168], [3.242, 2.602, 15.561], [1.848, 4.063, 16.112], [5.308, 6.405, 22.058], [6.422, 4.655, 21.768], [7.893, 8.153, 23.16], [10.143, 6.367, 19.886], [9.611, 1.909, 16.196], [3.898, 1.155, 21.58], [2.446, 6.448, 19.713], [6.746, 6.405, 23.584], [3.939, 9.907, 23.538], [9.067, 9.132, 16.553], [3.897, 8.158, 21.581], [3.72, 8.142, 19.396], [7.895, 1.155, 23.158], [1.174, 1.153, 21.776], [0.061, 9.902, 22.061], [8.47, 2.628, 17.67], [9.122, 4.444, 19.437], [2.585, 1.754, 19.146], [5.308, 2.904, 22.059], [8.206, 2.099, 14.751], [9.938, 0.477, 17.734], [7.809, 10.081, 19.525], [1.172, 4.655, 21.781], [1.499, 6.402, 23.599], [3.942, 6.405, 23.535], [1.055, 8.541, 14.969], [6.747, 9.905, 23.586], [8.103, 5.181, 14.157], [4.943, 9.906, 19.918], [9.143, 4.66, 21.575], [3.895, 4.658, 21.578], [9.187, 6.404, 23.539], [4.914, 3.079, 19.896], [1.174, 8.148, 21.779], [0.995, 6.487, 18.215], [5.308, 9.905, 22.062], [6.257, 6.596, 17.859], [10.378, 8.224, 17.852], [6.424, 8.155, 21.769], [7.557, 7.114, 13.902], [7.562, 0.013, 16.577], [4.923, 4.7, 17.81], [4.874, 6.265, 11.785], [5.035, 4.606, 15.877], [5.591, 1.273, 18.199], [1.155, 2.031, 16.688], [8.74, 7.511, 15.404], [1.823, 0.642, 14.444], [9.934, 5.166, 17.677], [9.563, 5.514, 15.721], [7.697, 3.452, 13.601], [6.333, 9.876, 18.206], [6.543, 1.401, 15.306], [2.69, 0.044, 16.866], [4.243, 1.194, 19.612], [2.667, 7.531, 17.393], [1.034, 6.061, 15.899], [8.199, 3.276, 11.91], [9.162, 8.456, 19.553]]}, "structure_after_r2SCAN": {"cell_angstrom": [10.5, 10.5, 29.0], "elements": "O O O O O Si Si O O O O O O O Si O O Si O O O Si Si Si Si O O Si O O O Si O Si O O O O O O O Si O O O Si O Si O O Si Si O O Si O Si O O Si Si O O O Si O Si O O Si O Si O O O O Hf Hf O Hf Hf O O O O O O O O Hf O O Hf Hf O Hf O Hf Hf O O O Hf O Hf Hf O Hf O Hf O O O O Hf O Hf Hf O Hf O Hf O Hf O O O O O O O O O O O O O O O Hf Hf Hf O O Sc O O O Ga O O O O O Sc Ga Sc Ga O Ga O O O Sc", "tags": "00010000110000011110000101110100111110010010011010111110110100111001111021121221221111122221212221111121122211212212122211121112221211222121211211111111111111111111", "positions_angstrom": [[8.595, 2.858, 5.401], [7.49, 2.323, 7.712], [4.572, 2.184, 7.996], [6.064, 2.672, 13.39], [8.938, 7.068, 8.653], [7.246, 3.088, 6.303], [4.482, 1.883, 6.407], [7.182, 4.684, 6.585], [8.621, 8.396, 12.661], [5.421, 10.454, 9.149], [0.291, 10.341, 8.066], [3.583, 8.041, 5.95], [9.866, 8.601, 6.36], [5.073, 6.066, 6.514], [10.054, 2.414, 6.004], [10.352, 4.784, 11.707], [2.309, 5.714, 12.187], [4.742, 1.445, 9.425], [5.38, 2.288, 10.649], [5.875, 2.416, 5.723], [7.478, 7.368, 6.551], [3.532, 6.531, 6.554], [8.811, 2.454, 8.634], [3.732, 5.163, 11.602], [6.568, 6.095, 7.088], [8.948, 3.808, 9.494], [3.318, 0.728, 9.919], [2.442, 1.641, 15.626], [2.935, 6.519, 8.074], [3.494, 4.853, 10.029], [10.207, 0.818, 5.666], [3.209, 9.513, 6.537], [4.07, 3.748, 12.312], [9.976, 8.78, 11.902], [0.342, 9.961, 12.625], [10.447, 4.09, 15.234], [8.993, 1.148, 9.557], [2.65, 5.409, 5.74], [6.499, 6.269, 8.709], [4.402, 0.831, 12.603], [4.184, 0.282, 6.162], [2.167, 3.931, 6.281], [1.1, 5.902, 9.805], [8.343, 9.506, 8.179], [10.048, 2.59, 7.614], [7.647, 6.823, 9.695], [5.7, 10.646, 14.725], [9.527, 10.202, 9.076], [8.166, 5.854, 10.855], [0.786, 3.398, 5.578], [4.96, 2.352, 12.247], [0.736, 10.312, 14.143], [9.81, 9.292, 10.37], [4.099, 8.57, 10.531], [0.893, 5.987, 11.415], [2.064, 4.099, 7.915], [3.941, 9.772, 9.454], [3.635, 9.077, 14.144], [1.741, 9.798, 5.942], [8.932, 4.424, 10.98], [8.673, 8.107, 7.384], [3.147, 9.31, 8.14], [0.41, 7.436, 11.871], [3.442, 5.705, 15.153], [5.335, 7.902, 11.35], [3.262, 2.797, 5.876], [2.335, 5.307, 8.986], [6.738, 7.905, 10.538], [5.669, 8.806, 12.703], [4.8, 10.025, 13.554], [9.937, 10.89, 14.971], [0.245, 10.005, 6.476], [4.006, 3.451, 23.342], [7.723, 3.372, 19.722], [5.177, 8.77, 17.699], [1.565, 3.45, 23.402], [9.003, 1.765, 19.292], [2.714, 5.2, 22.976], [9.214, 8.699, 21.388], [1.505, 0.788, 18.278], [0.126, 6.949, 21.878], [9.255, 10.455, 23.338], [7.463, 5.578, 18.329], [10.37, 3.381, 19.683], [7.8, 8.519, 17.828], [10.445, 10.647, 19.793], [5.15, 6.866, 19.564], [9.254, 3.454, 23.34], [6.813, 3.452, 23.395], [2.713, 1.699, 22.975], [6.494, 1.702, 21.577], [2.235, 5.036, 17.826], [7.96, 5.201, 22.969], [3.747, 5.298, 19.251], [1.565, 10.448, 23.401], [0.128, 3.451, 21.872], [9.217, 1.708, 21.384], [2.635, 7.774, 15.313], [6.482, 3.634, 18.098], [6.106, 6.676, 15.66], [2.312, 9.818, 19.194], [6.141, 3.52, 15.935], [2.713, 8.698, 22.978], [3.285, 2.997, 15.341], [1.897, 4.45, 15.954], [5.376, 6.952, 21.868], [6.49, 5.202, 21.578], [7.961, 8.701, 22.97], [10.204, 6.895, 19.71], [9.642, 2.298, 16.015], [3.966, 1.702, 21.39], [2.521, 6.924, 19.561], [6.814, 6.952, 23.393], [4.007, 10.454, 23.347], [9.163, 9.513, 16.349], [3.965, 8.706, 21.391], [3.792, 8.637, 19.209], [7.963, 1.702, 22.967], [1.242, 1.701, 21.586], [0.129, 10.449, 21.871], [8.503, 3.05, 17.473], [9.158, 4.961, 19.279], [2.657, 2.193, 18.931], [5.376, 3.451, 21.869], [8.222, 2.434, 14.634], [9.99, 0.91, 17.545], [7.875, 10.606, 19.374], [1.24, 5.202, 21.59], [1.567, 6.949, 23.408], [4.009, 6.952, 23.344], [1.032, 8.956, 14.969], [6.814, 10.452, 23.396], [8.06, 5.489, 14.077], [4.992, 10.423, 19.723], [9.211, 5.208, 21.385], [3.963, 5.206, 21.388], [9.255, 6.951, 23.349], [4.984, 3.595, 19.692], [1.242, 8.696, 21.589], [1.064, 6.938, 18.071], [5.375, 10.452, 21.872], [6.304, 7.102, 17.645], [10.459, 8.68, 17.682], [6.492, 8.703, 21.579], [7.458, 7.411, 13.913], [7.638, 0.43, 16.399], [5.0, 5.204, 17.597], [4.871, 6.367, 11.798], [5.084, 5.049, 15.682], [5.672, 1.768, 17.998], [1.218, 2.416, 16.484], [8.747, 7.829, 15.343], [1.844, 1.006, 14.235], [10.04, 5.597, 17.54], [9.598, 5.875, 15.592], [7.646, 3.768, 13.539], [6.418, 10.357, 18.03], [6.569, 1.699, 15.17], [2.762, 0.45, 16.648], [4.327, 1.712, 19.409], [2.758, 7.915, 17.225], [1.065, 6.438, 15.713], [8.142, 3.401, 11.878], [9.233, 8.991, 19.371]]}, "run_times": ["melt and quench of 2 cells with the learned potential PET-MAD, 64 runs (164 atoms): 2,582 to 6,351 s each on 4 vCPUs (AMD EPYC, Intel Xeon).", "r²SCAN relaxation, 127 runs (164 atoms): 113 to 1,102 s each on 16 vCPUs (AMD EPYC, Intel Xeon).", "HSE06 single point, 4 runs (164 atoms): 692 to 893 s each on 16 vCPUs (AMD EPYC, Intel Xeon)."]}